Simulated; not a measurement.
{"formula": "Ni", "space_group": "Fm-3m", "property": "the elastic constants, and the bulk, shear and Young's moduli, in a hybrid", "method": {"name": "small strains in a hybrid, starting from the crystal as relaxed in PBE0", "program": "dft", "run_in": "PBE0", "in_general": "The crystal is strained slightly along each independent direction, in the hybrid that relaxed it and its own magnetic order. Each cell's atoms are relaxed on a coarse k-mesh, and r²SCAN's change of stress on a fine one corrects for that, except in a magnetic or correlated insulator, or where a strain nearly closes r²SCAN's gap. The moduli are Hill's means at 0 K. The DFT code relaxes the crystal and each strained cell's atoms, and gives the stresses. Our own scripts combine them and fit the constants."}, "caution": "Some of these results are doubtful; see the notes after them.", "values": {"bulk_modulus_in_GPa": null, "shear_modulus_in_GPa": null, "Young's_modulus_in_GPa": null}, "structure": {"cell": {"a": 3.509}, "sites": [["Ni", "4a", 0, 0, 0]], "relaxed_in": "PBE0", "starting_structure": "a measured one from the Crystallography Open Database"}, "notes_on_the_results": {"notes": ["There are no reliable elastic constants in PBE0. A strained cell lies 24.5 meV per atom lower than it would if its stress were linear in the strain, so the stresses give no reliable elastic constants. That can happen where a strain lets an open shell's orbitals or spins settle into another state, or where the crystal is near an instability.", "A linear fit to the stresses all the same gives, in GPa, C₁₁ = 117, C₁₂ = 158, C₄₄ = 94.4 (atoms relaxed under strains of about 2%). By those the crystal would be mechanically unstable. These numbers may be far off, and don't count as results."]}, "run_times": {"this_calculation": ["r²SCAN relaxation in a fixed cell for the elastic constants, 2 runs (1 atom, 33×33×33 k-mesh, spin-polarised, 1 step): 16 to 24 s each on 4 vCPUs (Intel Xeon).", "r²SCAN relaxation in a fixed cell for the elastic constants, 3 runs (1 atom, 33×33×33 k-mesh, spin-polarised, 1 step): 28 to 48 s each on 16 vCPUs, summing to 2.0 min.", "PBE0 relaxation in a fixed cell for the elastic constants, 3 runs (1 atom, 16×16×16 k-mesh, spin-polarised, 1 step): 3.4 to 17 min each on 16 vCPUs (Intel Xeon), summing to 27 min.", "r²SCAN single point for the elastic constants, 10 runs (1 atom, spin-polarised): from 2 s (16×16×16 k-mesh) to 75 s (33×33×33 k-mesh) on 4 vCPUs, summing to 3.2 min.", "PBE0 single point for the elastic constants, 2 runs (1 atom, 18×18×18 k-mesh, spin-polarised): 8.3 to 9.4 min each on 16 vCPUs.", "Together these used 13 vCPU-hours."]}}